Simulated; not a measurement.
{"formula": "La2Ga2Ge", "space_group": "C2/m", "property": "relaxed structure and formation energy", "method": {"name": "r²SCAN", "program": "dft", "known_error": "On alloys and other crystals with few anions or none in our tests, it missed measured formation enthalpies by 0.05 eV per atom and volumes by 1.5% on average. Its competing phases and elements may have used any of our builds. Put on one zero, their energies agreed within 0.13 meV per atom in nine of ten, but about one magnetic run in fifty ended in another state."}, "notes": ["A learned potential took the relaxation's first steps, and DFT finished it. No distortion of lower symmetry was looked for, except any that an order of spins or orbitals brings, so the crystal may be unstable against one.", "The hull is built from a list of measured and predicted phases of these elements, in the same method. Most of those were relaxed by a learned potential and then loosely by DFT, which in a few left the potential's cell as it was.", "The states at the Fermi level are averaged over about 0.1 eV.", "A label such as La1 counts that element's sites, in the structure's order.", "The formation energy is relative to double hcp La, α-Ga and diamond Ge."], "values": {"formation_energy_eV_per_atom": -0.786, "energy_above_hull_meV_per_atom": 92, "cohesive_energy_eV_per_atom": 4.27, "band_gap_eV": 0.0, "states_at_fermi_level_per_eV_per_atom": 0.55, "unenhanced_sommerfeld_coefficient_mJ_per_K2_per_mol_of_atoms": 1.29, "density_g_per_cm3": 6.41, "volume_Å3_per_atom": 25.39, "magnetic_order": "none", "dimensions_of_bonding": 3, "is_polar": false, "nearest_neighbours_Å": {"Ga–Ga": 2.43, "Ga–Ge": 2.54, "La–Ga": 3.09}, "neighbours": {"La1": "6 Ga at 3.09 to 3.33 Å, 2 Ge at 3.26 Å and 3 La (1 at 3.70 and 2 at 3.93 Å)", "La2": "7 Ga at 3.20 to 3.49 Å and 4 Ge (2 at 3.21, 1 at 3.32 and 1 at 3.42 Å)", "Ga1": "1 Ga at 2.43 Å, 2 Ge at 2.54 Å and 6 La at 3.09 to 3.49 Å", "Ga2": "1 Ge at 2.56 Å, 7 La (2 at 3.18, 1 at 3.22 and 4 at 3.33 Å) and 1 Ga at 3.18 Å", "Ge": "3 Ga (2 at 2.54 and 1 at 2.56 Å) and 6 La at 3.21 to 3.42 Å"}, "lowest_mixture_of_other_formulas": [{"formula": "La2Ga3Ge", "space_group": "Pmm2", "share_of_atoms": 0.48, "formation_energy_eV_per_atom": -0.85, "structure_is_from": "Alexandria"}, {"formula": "La4Ge3", "space_group": "I-43d", "share_of_atoms": 0.28, "formation_energy_eV_per_atom": -0.974, "structure_is_by_analogy": true}, {"formula": "LaGa2", "space_group": "P6/mmm", "share_of_atoms": 0.24, "formation_energy_eV_per_atom": -0.819, "structure_is_from": "the Materials Project"}], "energy_above_that_mixture_meV_per_atom": 92}, "structure": {"cell": {"a": 11.467, "b": 4.312, "c": 11.256, "beta": 114.2}, "sites": [["La", "4i", 0.0971, 0, 0.4031], ["La", "4i", 0.2928, 0, 0.8592], ["Ga", "4i", 0.0115, 0, 0.8974], ["Ga", "4i", 0.3662, 0, 0.377], ["Ge", "4i", 0.4277, 0, 0.1824]], "relaxed_in": "r²SCAN", "before_relaxation": {"source": "a calculated one from the Alexandria database", "space_group": "C2/m", "cell": {"a": 11.472, "b": 4.323, "c": 11.355, "beta": 115.04}, "sites": [["La", "4i", 0.0981, 0, 0.4027], ["La", "4i", 0.2925, 0, 0.8592], ["Ga", "4i", 0.0112, 0, 0.8972], ["Ga", "4i", 0.3665, 0, 0.3793], ["Ge", "4i", 0.4279, 0, 0.1835]]}}, "notes_on_the_results": {"notes": ["Another structure of this formula, one built by analogy with a form of La₂Al₂Ge, in space group Cmcm, lies 81 meV per atom below the crystal. That structure has a formation energy of −0.867 eV per atom and 25.0 Å³ per atom, and is listed with 10 atoms in its primitive cell. On its own mesh of k-points, that structure's gap is zero in r²SCAN.", "No lower state came from starting with parallel or opposed spins. The first, coarse run had moments, which died in the relaxation."]}, "run_times": {"relaxation_and_ground_state": ["The learned potential PET-MAD, first guess at the structure, which DFT may not use (10 atoms): 18 s on 4 vCPUs (AMD EPYC).", "r²SCAN single point, 4 runs (10 atoms): from 7 s (128 k-points, light settings) to 14 s (40 k-points, spin-polarised) on 4 vCPUs (AMD EPYC), summing to 41 s.", "r²SCAN single point, 9 runs: from 7 s (10 atoms, 128 k-points, spin-polarised, light settings) to 46 s (20 atoms, 90 k-points, spin-polarised, light settings) on 16 vCPUs, summing to 3.8 min.", "r²SCAN relaxation, 2 runs (10 atoms, 180 k-points, spin-polarised, 9 steps): 26 to 56 s each on 16 vCPUs (AMD EPYC).", "r²SCAN single point with band energies (10 atoms, 200 k-points, bands at 278 k-points): 25 s on 16 vCPUs (Intel Xeon).", "Together these used 93 vCPU-minutes."]}}